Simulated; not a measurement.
{"formula": "Pb2O(SO4)", "space_group": "C2/m", "property": "Bader charges", "method": {"name": "r²SCAN, with Bader's analysis of the density", "program": "our DFT code", "known_error": "In our tests on over 100 crystals, our DFT code's and VASP's mean charges of an element differed by 0.01 e in the median, and by about 0.3 e at most, in perchlorates, where our DFT code's match a calculation with all the electrons."}, "notes": ["Sites are numbered by element in the order of the structure's list, and are given only where an element's atoms differ by 0.05 e or more.", "A Bader charge is not an oxidation state: in a salt it's usually smaller, and in an alloy it also counts how the atoms share the space.", "Our own script averages the atoms' charges, and gives any maximum of the density on a bond between two like atoms of a non-metal or metalloid to those atoms.", "The values leave out spin–orbit coupling.", "The remaining notes are on the crystal's structure and ground state.", "The gap in r²SCAN is typically 20 to 30% too narrow, by our tests.", "With spin–orbit coupling a gap in r²SCAN is usually too narrow, so it needn't be nearer the real one than the gap without."], "structure": {"cell": {"a": 13.809, "b": 5.704, "c": 7.077, "beta": 115.48}, "sites": [["Pb", "4i", 0.0265, 0, 0.2723], ["Pb", "4i", 0.3538, 0, 0.8957], ["S", "4i", 0.3315, 0, 0.3418], ["O", "4g", 0, 0.2471, 0], ["O", "4i", 0.2146, 0, 0.2871], ["O", "4i", 0.3946, 0, 0.5722], ["O", "8j", 0.1429, 0.2882, 0.7504]], "relaxed_in": "r²SCAN", "starting_structure": "a measured one from the Crystallography Open Database"}, "values": {"mean_charges_e": {"Pb": 1.46, "S": 4.05, "O": -1.39}, "charges_of_unlike_sites_e": {"O1": -1.24, "O2": -1.44, "O3": -1.43, "O4": -1.43}, "mean_basin_volumes_Å3": {"Pb": 22.7, "S": 3.6, "O": 15.3}}, "ground_state": {"method": "r²SCAN", "program": "our DFT code", "energy_above_hull_meV_per_atom": 0, "magnetic_order": "none"}, "run_times": {"this_property": ["Our DFT code, r²SCAN single point with Bader charges (16 atoms, 160 k-points): 9 s on 16 vCPUs (AMD EPYC)."]}}